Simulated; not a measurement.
{"formula": "Sr2InRhO5", "space_group": "Cmc2_1", "property": "band gap", "method": {"name": "HSE06, without phonons or spin–orbit coupling, but for the values that name the coupling", "program": "dft", "known_error": "In our tests on 13 compounds of Ru, Rh or Os without moments, to which it gave under 2.3 eV, HSE06's gap was always wider than the measured one, by 0.35 eV on average."}, "notes": ["If this gap lies between the filled and the empty d levels of Rh, excitations within that shell can absorb light far below it.", "Coordinates of k are in the reciprocal axes of the conventional cell."], "structure": {"cell": {"a": 3.384, "b": 13.609, "c": 10.876}, "sites": [["Sr", "4a", 0, 0.0995, 0], ["Sr", "4a", 0, 0.1437, 0.3722], ["In", "4a", 0, 0.4598, 0.2123], ["Rh", "4a", 0, 0.2239, 0.6383], ["O", "4a", 0, 0.0739, 0.6096], ["O", "4a", 0, 0.2732, 0.0191], ["O", "4a", 0, 0.2999, 0.253], ["O", "4a", 0, 0.3795, 0.6714], ["O", "4a", 0, 0.5009, 0.3915]], "relaxed_in": "r²SCAN", "starting_structure": "a calculated one from the Alexandria database"}, "values": {"band_gap_eV": 2.75, "gap_type": "indirect", "valence_top_at": "zone-boundary point k = (0.5, 0.5, 0)", "conduction_bottom_at": "Γ", "least_direct_gap_eV": 2.82, "least_direct_gap_at": "Γ", "band_gap_with_spin_orbit_eV": 2.75}, "ground_state": {"method": "r²SCAN", "program": "dft", "energy_above_hull_meV_per_atom": 114, "band_gap_eV": 1.41, "magnetic_order": "none"}, "notes_on_the_results": {"notes": ["Spin–orbit coupling doesn't change the gap in r²SCAN on this structure, and so is taken not to change HSE06's."]}, "run_times": {"this_property": ["HSE06 single point with band energies (18 atoms, 80 k-points, bands at 2 k-points): 37 s on 16 vCPUs (AMD EPYC).", "r²SCAN+SOC single point with band energies (18 atoms, 81 k-points, with a search for the band edges over many further k-points): 49 s on 16 vCPUs (AMD EPYC).", "Together these used 23 vCPU-minutes.", "Of these, the runs added for a study of the band edges with spin–orbit coupling (methods run: r²SCAN+SOC) used 13 vCPU-minutes.", "A calculation may also rest on runs that weren't added for it."]}}